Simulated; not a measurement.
{"material": "amorphous SiO₂/largely crystalline HfO₂ with an oxide layer of 75% W and 25% Sr", "family": "dipole layers between amorphous silica and largely crystalline hafnia", "design": {"dopant": "W", "codopant": "Sr", "share": 25}, "added_cations_1e14_per_cm2": {"Sr": 1.81, "W": 5.44}, "method": "Learned potentials made this structure. NEP89 quenched the two films, and PET-MAD relaxed them, and then, with every mass set to 25 u, melted the middle of the stack at 5000 K, held it at 3200 K for 4.5 ps, cooled it to 1400 K in 9 ps and then to 100 K, and relaxed it. r²SCAN at 500 eV (PAW, Γ point, dipole correction) then relaxed it for up to 12 steps, towards 0.12 eV/Å. Atoms tagged 0 stayed where the potentials put them, and those tagged 2 moved as one body. The undoped stacks' and crystalline oxides' values were calculated beforehand in the DFT code, with the same PAW files. A threshold shift is the vacuum step of a blank, which is the same stack with a layer of HfO₂, less this stack's.", "check_against_measurements": "This method missed its check: for six elements, differences between mean shifts were 0.32 V off, where 0.25 was allowed and predicting no change gives 0.44. That supports a large change's direction, and not its size. The other quantities are unchecked. Measured with Sr alone, in other stacks: the most negative of five caps of unknown dose (Kirsch et al., Applied Physics Letters, 2008), whose shifts were 0.25 to 0.6 V in size (Sivasubramani et al., VLSI Symposium 2007). No measured shift was compared for W.", "limits": "There is no silicon channel, gate metal or fixed charge, and the layer was put at the interface by hand. The potentials have no explicit long-range electrostatics. PET-MAD's energies favour large dipoles more than r²SCAN's do, so it probably exaggerates differences between layers. The slab's free faces can set its gap. The melt's height is fixed by an assumed volume for each oxide, which the added thickness mostly repeats.", "note": "This is one small glass. Its step scatters from glass to glass by 0.6 to 1.2 V, depending on the layer, so only the mean of many is a prediction. A state's shares are as the DFT code divides it among the atoms, and another division would give other shares.", "zero_of_the_shifts": "The blank only adds HfO₂ to HfO₂, which should shift nothing, yet its vacuum step lies 0.26 ± 0.05 V from that of the stack with no layer, for an unknown cause. So the zero of these shifts is unsure by about that much, and those from the blank were mostly more negative than the measured ones.", "threshold_shift_of_all_cells_V": {"mean": -0.501, "standard_error": 0.077, "cells": 128, "mean_from_the_stack_with_no_layer": -0.236}, "r2SCAN": {"vacuum_step_hafnia_less_silica_eV": -0.791, "slab_gap_eV": 3.014, "highest_filled_state_shares": {"Si": 0.0, "O": 0.95, "Hf": 0.04, "W": 0.0, "Sr": 0.0}, "lowest_empty_state_shares": {"Si": 0.01, "O": 0.4, "Hf": 0.01, "W": 0.57, "Sr": 0.0}, "threshold_shift_V": -1.23, "largest_force_left_eV_per_angstrom": 0.128, "dopants": {"Sr": {"effective_coordination_number": 5.26, "oxygen_bond_angstrom": 2.527, "share_of_its_oxygens_on_Si": 0.09, "share_of_its_oxygens_on_Hf": 0.64}, "W": {"effective_coordination_number": 4.43, "oxygen_bond_angstrom": 1.838, "share_of_its_oxygens_on_Si": 0.15, "share_of_its_oxygens_on_Hf": 0.42}}, "Si_O_Si_bridges": 46, "oxygens_on_one_Si": 4, "O_O_bonds": 0}, "structure_from_the_learned_potentials": {"cell_angstrom": [10.5, 10.5, 30.0], "elements": "Si O Si O Si O Si Si O O O Si O Si O O O Si O O O O Si O Si O O O O Si O O O O O O Si Si Si Si Si O O O O O Si O O O O O O O O O Si O O O Si Si O O O Si O Si O O Si Si O O Hf Hf O O Hf O Hf O O O O Hf Hf O Hf O Hf O O Hf O O O O O Hf O Hf O O O O Hf O O O O Hf O O Hf O O Hf Hf O O Hf O Hf Hf O Hf O O O Hf O O O Hf O O O O O O Hf Hf O O O O O W O W Sr W O O O O W O O Sr W O O O O O O O W O O", "tags": "0101000011111101111111011001100100101110100001111000001000010100110100101212211221211221122211122111212111112212111122111222121212212212221212221111111111111111111111111111", "positions_angstrom": [[3.743, 9.258, 7.154], [5.717, 5.746, 12.683], [0.996, 9.025, 6.312], [5.116, 0.969, 13.265], [5.669, 6.847, 7.32], [3.729, 0.395, 7.367], [1.188, 6.043, 5.993], [9.689, 3.949, 5.761], [9.059, 9.248, 12.592], [3.935, 2.026, 11.0], [6.717, 3.416, 12.108], [8.714, 1.24, 9.215], [2.207, 8.293, 12.223], [1.485, 4.213, 10.765], [6.398, 7.084, 8.745], [8.002, 6.921, 13.144], [1.188, 2.337, 14.429], [6.123, 4.772, 11.453], [0.182, 4.559, 9.849], [9.043, 0.061, 10.3], [6.266, 1.096, 10.888], [1.334, 3.081, 11.939], [3.985, 4.706, 6.114], [8.113, 1.229, 12.585], [1.262, 1.743, 12.9], [5.349, 4.508, 5.188], [6.988, 3.467, 7.022], [8.454, 2.499, 10.257], [2.406, 0.563, 12.739], [10.188, 5.199, 8.427], [9.614, 4.097, 7.389], [0.055, 0.882, 12.328], [8.946, 6.193, 8.712], [3.477, 3.138, 6.353], [1.916, 5.567, 11.596], [4.702, 2.614, 8.434], [4.864, 0.863, 11.643], [8.902, 7.736, 12.095], [4.08, 3.159, 9.842], [4.295, 1.884, 7.05], [7.397, 2.127, 11.459], [2.595, 9.152, 6.005], [4.532, 5.652, 7.365], [8.241, 4.316, 5.056], [0.747, 9.041, 7.923], [2.576, 3.73, 9.669], [1.345, 7.088, 11.527], [8.209, 7.778, 10.634], [10.353, 7.002, 12.163], [8.18, 1.117, 6.018], [0.695, 7.567, 5.646], [9.844, 1.242, 8.027], [0.072, 10.287, 5.824], [0.232, 5.026, 5.175], [1.775, 9.977, 10.295], [2.716, 5.594, 5.589], [6.854, 4.629, 5.871], [5.634, 1.477, 6.238], [7.288, 1.22, 8.429], [4.93, 4.394, 10.443], [9.772, 1.103, 6.376], [9.185, 0.199, 11.942], [5.046, 8.304, 6.817], [3.22, 8.6, 8.547], [7.301, 5.388, 10.56], [7.693, 6.627, 9.615], [6.85, 6.189, 6.38], [1.728, 8.788, 9.172], [0.929, 5.877, 7.604], [10.278, 2.436, 5.578], [2.597, 9.796, 11.703], [7.044, 1.832, 6.932], [4.188, 8.861, 14.458], [3.021, 2.991, 22.931], [2.983, 9.832, 17.47], [1.772, 6.483, 24.518], [5.875, 4.738, 24.941], [3.719, 4.716, 21.244], [2.825, 9.854, 20.814], [0.626, 4.734, 24.944], [1.773, 2.985, 24.517], [9.465, 8.326, 17.667], [8.27, 2.985, 22.932], [4.241, 1.145, 21.315], [6.782, 10.053, 19.178], [9.684, 8.233, 23.413], [7.022, 2.986, 24.518], [4.438, 6.64, 19.413], [8.111, 3.133, 20.783], [0.628, 8.234, 24.938], [4.435, 8.237, 23.413], [5.549, 9.987, 23.128], [1.836, 9.23, 19.005], [0.124, 1.481, 19.486], [6.991, 7.01, 18.363], [0.628, 1.236, 24.94], [8.269, 6.488, 22.931], [9.829, 10.03, 19.663], [9.523, 1.522, 21.174], [5.514, 8.312, 19.209], [3.068, 4.739, 24.89], [8.05, 6.354, 20.84], [0.298, 6.482, 23.128], [7.096, 2.478, 18.933], [4.25, 8.341, 21.21], [9.434, 8.127, 21.27], [8.102, 9.918, 20.761], [9.428, 3.329, 19.114], [0.3, 2.986, 23.127], [3.019, 9.985, 22.93], [4.086, 0.576, 16.173], [9.685, 4.734, 23.414], [6.885, 4.766, 20.532], [9.377, 6.329, 19.254], [5.62, 1.187, 19.693], [1.636, 8.203, 21.204], [8.319, 1.239, 24.889], [1.771, 9.984, 24.515], [0.242, 8.094, 19.68], [9.341, 4.74, 21.38], [1.464, 6.264, 19.471], [9.685, 1.236, 23.414], [5.877, 1.236, 24.943], [7.021, 6.486, 24.516], [3.024, 2.84, 20.756], [3.07, 8.236, 24.888], [3.018, 6.586, 20.775], [3.069, 1.237, 24.883], [6.962, 8.125, 20.782], [8.316, 4.737, 24.886], [4.435, 4.737, 23.414], [4.319, 2.708, 19.255], [8.32, 8.236, 24.89], [8.269, 9.987, 22.932], [0.4, 4.691, 18.584], [5.549, 2.986, 23.129], [3.02, 6.486, 22.931], [5.878, 8.238, 24.94], [1.236, 7.46, 9.95], [0.296, 9.985, 23.128], [2.517, 6.413, 14.547], [4.437, 1.236, 23.412], [7.023, 9.986, 24.519], [5.548, 6.488, 23.126], [4.203, 10.143, 19.202], [7.738, 4.616, 17.332], [10.073, 5.799, 16.908], [9.328, 2.908, 15.767], [0.295, 1.649, 16.184], [6.599, 9.927, 15.272], [6.718, 6.152, 14.288], [0.708, 4.803, 14.976], [5.026, 10.371, 14.792], [1.481, 0.95, 17.459], [7.841, 6.982, 15.712], [6.707, 2.211, 16.394], [1.366, 3.352, 19.785], [8.593, 6.844, 17.371], [10.44, 0.236, 15.299], [2.173, 8.416, 16.313], [5.41, 4.739, 18.414], [8.063, 2.843, 17.228], [0.973, 3.558, 17.048], [5.249, 6.56, 15.269], [6.99, 1.244, 21.148], [1.758, 1.051, 20.622], [9.468, 1.386, 17.618], [4.193, 9.909, 11.377], [4.52, 8.426, 17.301], [3.44, 7.132, 15.867], [7.188, 4.575, 14.654], [3.299, 5.846, 17.028]]}, "structure_after_r2SCAN": {"cell_angstrom": [10.5, 10.5, 30.0], "elements": "Si O Si O Si O Si Si O O O Si O Si O O O Si O O O O Si O Si O O O O Si O O O O O O Si Si Si Si Si O O O O O Si O O O O O O O O O Si O O O Si Si O O O Si O Si O O Si Si O O Hf Hf O O Hf O Hf O O O O Hf Hf O Hf O Hf O O Hf O O O O O Hf O Hf O O O O Hf O O O O Hf O O Hf O O Hf Hf O O Hf O Hf Hf O Hf O O O Hf O O O Hf O O O O O O Hf Hf O O O O O W O W Sr W O O O O W O O Sr W O O O O O O O W O O", "tags": "0101000011111101111111011001100100101110100001111000001000010100110100101212211221211221122211122111212111112212111122111222121212212212221212221111111111111111111111111111", "positions_angstrom": [[3.743, 9.258, 7.154], [5.661, 5.697, 12.628], [0.996, 9.025, 6.312], [5.194, 0.87, 13.206], [5.669, 6.847, 7.32], [3.729, 0.395, 7.367], [1.188, 6.043, 5.993], [9.689, 3.949, 5.761], [9.212, 9.268, 12.543], [3.992, 2.031, 10.998], [6.668, 3.371, 12.024], [8.714, 1.236, 9.204], [2.173, 8.312, 12.187], [1.514, 4.234, 10.716], [6.398, 7.084, 8.745], [7.864, 7.081, 13.081], [1.256, 2.301, 14.317], [6.113, 4.751, 11.394], [0.185, 4.549, 9.834], [9.028, 0.037, 10.255], [6.303, 1.032, 10.84], [1.43, 3.128, 11.904], [3.985, 4.706, 6.114], [8.14, 1.205, 12.551], [1.313, 1.748, 12.788], [5.349, 4.508, 5.188], [6.988, 3.467, 7.022], [8.467, 2.492, 10.242], [2.424, 0.544, 12.679], [10.188, 5.199, 8.427], [9.614, 4.097, 7.389], [0.087, 1.001, 12.115], [8.946, 6.193, 8.712], [3.477, 3.138, 6.353], [1.936, 5.593, 11.523], [4.702, 2.614, 8.434], [4.9, 0.818, 11.594], [8.907, 7.766, 12.077], [4.085, 3.158, 9.831], [4.295, 1.884, 7.05], [7.402, 2.09, 11.428], [2.595, 9.152, 6.005], [4.532, 5.652, 7.365], [8.241, 4.316, 5.056], [0.747, 9.041, 7.923], [2.586, 3.719, 9.618], [1.32, 7.093, 11.511], [8.238, 7.811, 10.601], [10.327, 6.956, 12.153], [8.18, 1.117, 6.018], [0.695, 7.567, 5.646], [9.844, 1.242, 8.027], [0.072, 10.287, 5.824], [0.232, 5.026, 5.175], [1.776, 9.996, 10.253], [2.716, 5.594, 5.589], [6.854, 4.629, 5.871], [5.634, 1.477, 6.238], [7.288, 1.22, 8.429], [4.927, 4.421, 10.369], [9.772, 1.103, 6.376], [9.237, 0.215, 11.882], [5.046, 8.304, 6.817], [3.22, 8.6, 8.547], [7.314, 5.405, 10.564], [7.701, 6.645, 9.616], [6.85, 6.189, 6.38], [1.724, 8.788, 9.165], [0.929, 5.877, 7.604], [10.278, 2.436, 5.578], [2.605, 9.789, 11.649], [7.044, 1.832, 6.932], [4.689, 8.628, 14.283], [2.955, 2.657, 22.619], [2.944, 9.608, 17.198], [1.706, 6.149, 24.206], [5.809, 4.404, 24.63], [3.686, 4.382, 20.93], [2.785, 9.534, 20.514], [0.56, 4.4, 24.632], [1.707, 2.652, 24.206], [9.519, 8.013, 17.464], [8.204, 2.651, 22.62], [4.196, 0.814, 21.001], [6.757, 9.715, 18.888], [9.618, 7.899, 23.102], [6.956, 2.652, 24.206], [4.397, 6.286, 19.066], [8.067, 2.808, 20.483], [0.562, 7.9, 24.626], [4.369, 7.904, 23.101], [5.484, 9.653, 22.816], [1.826, 8.869, 18.681], [0.085, 1.15, 19.184], [7.056, 6.677, 18.261], [0.562, 0.902, 24.629], [8.203, 6.155, 22.619], [9.819, 9.711, 19.387], [9.461, 1.18, 20.869], [5.477, 7.982, 19.003], [3.003, 4.405, 24.578], [7.978, 6.037, 20.519], [0.232, 6.148, 22.816], [7.067, 2.142, 18.591], [4.212, 8.0, 20.878], [9.372, 7.796, 20.953], [8.074, 9.61, 20.467], [9.397, 3.002, 18.827], [0.234, 2.652, 22.815], [2.953, 9.651, 22.618], [4.228, 0.322, 16.058], [9.619, 4.4, 23.103], [6.835, 4.426, 20.215], [9.404, 5.973, 19.0], [5.588, 0.86, 19.382], [1.606, 7.886, 20.921], [8.254, 0.905, 24.577], [1.705, 9.65, 24.203], [0.229, 7.768, 19.418], [9.279, 4.414, 21.064], [1.446, 5.933, 19.196], [9.619, 0.902, 23.102], [5.811, 0.902, 24.631], [6.955, 6.153, 24.205], [2.993, 2.507, 20.447], [3.004, 7.902, 24.576], [3.0, 6.243, 20.462], [3.003, 0.904, 24.571], [6.892, 7.83, 20.568], [8.25, 4.403, 24.574], [4.369, 4.403, 23.102], [4.287, 2.383, 18.942], [8.254, 7.902, 24.578], [8.203, 9.653, 22.62], [0.359, 4.385, 18.356], [5.483, 2.652, 22.817], [2.954, 6.152, 22.619], [5.812, 7.905, 24.628], [1.191, 7.48, 9.939], [0.23, 9.651, 22.816], [2.865, 6.38, 14.084], [4.371, 0.902, 23.1], [6.957, 9.652, 24.207], [5.482, 6.154, 22.814], [4.181, 9.817, 18.922], [7.797, 4.372, 17.099], [10.089, 5.528, 16.624], [9.288, 2.602, 15.487], [0.318, 1.474, 15.96], [6.896, 9.979, 15.218], [6.722, 6.054, 14.18], [1.128, 4.737, 14.858], [5.29, 10.232, 14.708], [1.454, 0.694, 17.275], [7.784, 6.898, 15.604], [6.622, 2.157, 16.033], [1.333, 3.035, 19.497], [8.628, 6.541, 17.169], [10.667, 0.091, 14.963], [2.275, 8.35, 15.817], [5.418, 4.392, 18.09], [8.029, 2.588, 16.917], [0.971, 3.262, 16.8], [5.294, 6.062, 15.336], [6.933, 0.927, 20.841], [1.727, 0.722, 20.302], [9.428, 1.092, 17.313], [4.195, 9.887, 11.294], [4.482, 8.105, 17.05], [3.509, 6.969, 15.614], [7.459, 4.544, 14.32], [2.851, 5.69, 16.614]]}, "run_times": ["melt and quench of 2 cells with the learned potential PET-MAD, 64 runs (172 atoms): 2,326 to 5,954 s each on 4 vCPUs (AMD EPYC, Intel Xeon).", "r²SCAN relaxation, 128 runs (172 atoms): 147 to 1,812 s each on 16 vCPUs (AMD EPYC, Intel Xeon).", "HSE06 single point, 4 runs (172 atoms): 486 to 867 s each on 16 vCPUs (AMD EPYC, Intel Xeon)."]}